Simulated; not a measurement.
{"formula": "GdNiC2", "space_group": "Amm2", "property": "Mössbauer parameters", "of": {"nucleus": "155Gd"}, "method": {"name": "r²SCAN", "program": "dft", "known_error": "In our tests its isomer shifts missed 17 measured ones by 0.02 mm/s on average, of a range of 0.7."}, "notes": ["The parameters are for atoms at rest. Velocities are for the γ ray of 86.5 keV. The coupling is eQVzz, for the ground level's tabulated quadrupole moment Q of +1270 mb (Stone, IAEA, INDC(NDS)-0833, 2021).", "The isomer shift is against a source in SmPd₃, from the density at the nucleus by a straight line that is fitted to the measured shifts of 17 sites. Thirteen of those sites are in closely related silicides, and none is in an oxide. In our tests on three metals, Vzz was 0.4 to 1.6 times the measured one.", "Spin–orbit coupling is left out, which can move the gradients at and beside Gd. In our tests it moved some heavy elements' by next to nothing, and Bi's in Bi₂Se₃ by over half.", "The gradients are those of the magnetic state, whose order, uneven filling of the orbitals or slight distortion can give a site a gradient or an asymmetry that the structure's symmetry forbids.", "The remaining notes are on the crystal's structure and ground state.", "r²SCAN can choose the wrong magnetic order in a metal."], "structure": {"cell": {"a": 3.686, "b": 4.493, "c": 6.009}, "sites": [["Gd", "2a", 0, 0, 0], ["Ni", "2b", 0.5, 0, 0.3898], ["C", "4e", 0.5, 0.1519, 0.6993]], "relaxed_in": "r²SCAN", "starting_structure": "a calculated one from the Materials Project"}, "values": {"sites": {"Gd": {"isomer_shift_mm_per_s": 0.54, "quadrupole_coupling_mm_per_s": 1.82, "Vzz_1e21_V_per_m2": 4.14, "asymmetry": 0.68, "Vzz_axis": "along b"}}}, "ground_state": {"method": "r²SCAN", "program": "dft", "energy_above_hull_meV_per_atom": 0, "magnetic_order": "antiferromagnetic"}, "notes_on_the_results": {"notes": ["No hyperfine field is given, since in our tests at Eu and Gd its contact part was 3 to 8 times the whole measured field."]}, "run_times": {"this_property": ["r²SCAN single point with electric field gradients, 2 runs (16 atoms, spin-polarised): 82 s (504 k-points) and 2.0 min (972 k-points) on 16 vCPUs (AMD EPYC)."]}}